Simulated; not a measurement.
{"formula": "Sr2La2CoW2O12", "space_group": "R-3m", "property": "magnetic ground state among collinear orders", "method": {"name": "r²SCAN+U (U = 2.3 eV on Co and 3 eV on W)", "program": "dft", "known_error": "On oxides and halides with a U in our tests, it told rightly whether a magnet has a net moment or is an antiferromagnet in 158 of 184, missed measured ordered moments by 0.3 μB on average, and gave an order to 10 of 11 that really have none."}, "notes": ["The moments are spins alone, and a site's is that within a sphere whose radius is about 0.4 of its atom's shortest bond.", "A label such as O1 counts that element's sites, in the structure's order.", "The values with spin–orbit coupling rest on a further run, with no atom moved and the spins started along c. All the others leave it out.", "In our tests on oxides, the gap in r²SCAN with a U missed measured ones by 0.5 eV on average, and was about as often too wide as too narrow."], "caution": "Some of these results are doubtful; see the notes after them.", "values": {"magnetic_order": "ferromagnetic", "kind_of_order_is_decided_in_this_method": false, "net_moment_μB_per_formula_unit": 3.0, "magnetisation_T": 0.14, "site_moments_μB": {"Co": 2.59, "O1": 0.03}, "with_spin_orbit": {"sizes_of_spin_moments_μB": {"Co": 2.58}, "net_spin_moment_μB_per_formula_unit": 3.0}, "without_it_on_the_same_k_points": {"sizes_of_spin_moments_μB": {"Co": 2.59}, "net_spin_moment_μB_per_formula_unit": 3.0}, "list_of_orders": [{"order": "spins opposed in 2/3 of the Co–Co pairs at 5.59 Å and 2/3 at 9.49 Å", "energy_meV_per_magnetic_atom": -0.1}, {"order": "spins opposed in none of the Co–Co pairs at 5.59 Å and all at 9.49 Å", "energy_meV_per_magnetic_atom": 0.0}, {"order": "parallel spins", "energy_meV_per_magnetic_atom": 0}, {"order": "spins opposed in 2/3 of the Co–Co pairs at 5.59 Å and 1/3 at 9.49 Å", "energy_meV_per_magnetic_atom": 0.0}]}, "structure": {"cell": {"a": 5.587, "c": 26.788}, "sites": [["Sr", "6c", 0, 0, 0.1356], ["La", "6c", 0, 0, 0.2923], ["Co", "3a", 0, 0, 0], ["W", "6c", 0, 0, 0.4222], ["O", "18h", 0.1558, 0.8442, 0.6261], ["O", "18h", 0.1651, 0.8349, 0.212]], "relaxed_in": "r²SCAN+U (U = 2.3 eV on Co and 3 eV on W)", "starting_structure": "a calculated one from the Open Quantum Materials Database"}, "ground_state": {"method": "r²SCAN+U", "program": "dft", "energy_above_hull_meV_per_atom": 37}, "notes_on_the_results": {"notes": ["By their coarse meshes of k-points, the list's energies can be several meV off.", "The lowest orders that were compared lie within 1 meV per magnetic atom of each other, so in this method the crystal would order only below about 10 K, if at all, unless other pairs of spins couple more strongly.", "The magnetic order is undecided, since the lowest states are too close to rank with confidence. One of them has opposed spins and no net moment, and the values are for another.", "This is the lowest state found from five collinear starts. The list's distances and energies, per Co, are from rougher runs with fewer k-points, on the structure relaxed from parallel spins. With the full k-points, and relaxed only where that promised a gain, the best other state lies 0.1 meV per Co higher. The gap depends on the order: in r²SCAN+U and on the same k-points, another state, with opposed spins and no net moment, has a gap that is 0.20 eV wider. The list leaves out the state without moments, which lies at +2096.", "The electrons with a U may settle in several states, and this is the lowest that a search found in this cell."]}}